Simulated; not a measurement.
{"step": "CH2CH(O)CCH* → CHCCH(CH)O* + H*", "face": "Rh(100)", "about": "Part of a network of reactions for the thermal atomic layer deposition of Rh on itself. The slab was cut from the crystal at rev-vdW-DF2's lattice (a = 3.811 Å), and is 7.6 Å thick, with its lowest 60% of atoms held. In rev-vdW-DF2 its surface energy is 14% above that of the lowest face that was tried, (111). In rev-vdW-DF2's tests of this slab with Cl, CO and an adatom, a finer k-mesh than the energies' moved an energy of adsorption by up to 0.01 eV (0.6%), a wider cell (where the site was the same) by 0.007 eV (0.4%), and more held layers by 0.02 eV (1.1%), where the percentages are of those energies' mean size.", "method": "Plane-wave PAW DFT in our DFT code. rev-vdW-DF2 made the structures and vibrations, from starts that learned potentials proposed, and r²SCAN+rVV10, optB88-vdW and RPBE are single points on those structures. optB88-vdW is close kin to rev-vdW-DF2, so their agreement shows little, and RPBE has no dispersion, so it binds large fragments too weakly. A star marks what is adsorbed. Each fragment is alone in its cell on a clean face, where a film that grows is crowded and rough. Energies are electronic, with no zero-point energy unless they say so. The slab is Rh80, with its lowest 48 atoms held, in a cell of 1.16 nm² by 25 Å, with a dipole correction. Its k-mesh is 2×2 shifted for structures and 3×3 for energies, which are extrapolated from a Gaussian smearing of 0.2 eV. Each energy had a search for lower electronic states. rev-vdW-DF2's also tested for a magnet, and the other methods have spin only where it found one. Wavenumbers are with the slab held still, so by the reduced mass the stretch of a bond to one of its atoms is too low, by up to about half where that atom is much the lighter. Reactants and products are each at their lowest found, and apart, from runs that aren't among those timed here. Atoms count as bonded within 1.22 times the sum of their covalent radii plus 0.1 Å, and hollows of different stacking aren't told apart.", "search": "The learned potential PET-MAD began 18 scans and 40 guesses with the bonds half made, and refined the lowest, which it also tried at 24 other places. Another learned potential climbed from 32 copies of the lowest tops. DFT tried 1 of the lowest paths, and a lower one may exist. Moves between sites and conformers are taken to be faster than the step. One calculator jumped between all these structures, which is the likely cause of any warning on its trajectory's energy.", "known_errors": ["Against 15 barriers of small molecules on Ru, Rh, Ir and NiAl, derived from measurements (three are those of functionals that match molecular beams, one of them RPBE), the mean absolute error was 0.41 eV (46% of the mean size) in rev-vdW-DF2, 0.50 (55%) in r²SCAN+rVV10, 0.35 (39%) in optB88-vdW and 0.16 (18%) in RPBE. On average rev-vdW-DF2 put the 7 from the gas 0.56 eV (77%) too low, the 5 splittings on the surface 0.29 eV (31%) too low and the 3 recombinations 0.28 eV (22%) too high. In rev-vdW-DF2, 29 differences between them of over 0.2 eV (0.87 on average) were 58% off, and 86% had the right sign. So rev-vdW-DF2 missed our pass mark (0.2 eV and 25%, with differences under 50% off and 85% right in sign). RPBE met it. Trends between faces are barely tested. No measured case had a halogen, a precursor or a large ligand, or was on Mo or a silicide.", "A random 162 steps were searched again on PET-MAD alone, about three times as hard and from another seed. In rev-vdW-DF2 its top was over 0.1 eV lower (about 14% of a typical barrier) in 24, and that much higher in 11. Only 10 of the lower ones were converged saddles that lead to the products, and those were at most 0.5 eV lower.", "As a test of the program alone, VASP made r²SCAN+rVV10 single points on the same structures for 1099 steps of smaller fragments without spin. Its barriers differed from our DFT code's by a mean 0.004 eV (0.6% of their mean size), and by at most 0.03."], "outcome": "The top is a saddle that was converged on DFT's forces, with a negative curvature along its mode. DFT relaxations from its two sides gave the structures before and after it. Those could stop at 0.05 eV/Å, so either may be a shelf and no true minimum.", "top_above_the_reactants_eV": {"rev-vdW-DF2": 0.48, "r²SCAN+rVV10": 0.46, "optB88-vdW": 0.56, "RPBE": 0.56, "range": "0.10 eV, 19% of their mean size (0.10 eV without RPBE)"}, "reaction_energy_eV": {"rev-vdW-DF2": -0.02, "r²SCAN+rVV10": -0.08, "optB88-vdW": 0.06, "RPBE": 0.08, "range": "0.16 eV, of values near zero (0.14 eV without RPBE)", "signs": "differ"}, "rates": {"about": "By transition-state theory, at kT/h over the highest in free energy of the top and the two sides, with no tunnelling, diffusion or count of equivalent paths. Where two fragments meet, a constant is per site, and is to be multiplied by both coverages. The adsorbate's atoms vibrate harmonically on a rigid slab, with imaginary modes and those under 50 cm⁻¹ raised to that, which understates the entropy of what is loosely bound.", "°C": [200, 300, 400], "forward": {"rev-vdW-DF2_zero_point_change_to_the_top_eV": -0.14, "rev-vdW-DF2_prefactor_over_the_top_at_300_°C_per_s": "7.3e+12", "log10_rate_constant_per_s": {"rev-vdW-DF2": [9.3, 9.9, 10.4], "r²SCAN+rVV10": [9.4, 10.1, 10.6], "optB88-vdW": [8.3, 9.2, 9.8], "RPBE": [8.3, 9.2, 9.8], "range": [1.1, 0.9, 0.8], "range_without_RPBE": [1.1, 0.9, 0.8]}}, "backward": {"rev-vdW-DF2_zero_point_change_to_the_top_eV": 0.0, "rev-vdW-DF2_prefactor_over_the_top_at_300_°C_per_s": "7.7e+12", "log10_rate_constant_per_s": {"rev-vdW-DF2": [7.5, 8.5, 9.2], "r²SCAN+rVV10": [7.1, 8.1, 8.9], "optB88-vdW": [7.4, 8.4, 9.1], "RPBE": [7.7, 8.6, 9.3], "range": [0.6, 0.5, 0.4], "range_without_RPBE": [0.4, 0.4, 0.3]}}}, "in_rev-vdW-DF2": {"apart": {"CH2CH(O)CCH*": "C to 2 Rh (×2); C to 1 Rh; O to 2 Rh", "CHCCH(CH)O*": "C to 2 Rh (×3); O to 2 Rh", "H*": "H to 2 Rh"}, "along_the_path": {"before": {"eV_against_the_top_on_the_structures_mesh": -0.35, "parting_C6–H7_Å": 1.14, "bonded": "C to 2 Rh (×3); H to 1 Rh; O to 2 Rh"}, "top": {"eV_against_the_top_on_the_structures_mesh": 0.0, "parting_C6–H7_Å": 1.64, "bonded": "C to 2 Rh (×3); H to 1 Rh; O to 2 Rh"}, "after": {"eV_against_the_top_on_the_structures_mesh": -0.52, "parting_C6–H7_Å": 2.77, "bonded": "C to 2 Rh (×3); H to 2 Rh; O to 2 Rh"}}, "at_the_top": {"bonds_to_the_slab_Å": {"C1–Rh(s)": [2.09, 2.1], "C3–Rh(s)": [2.03, 2.05], "C6–Rh(s)": [2.07, 2.08], "H7–Rh(s)": [1.62], "O9–Rh(s)": [2.1, 2.11]}, "own_bonds_Å": {"C1–H2": 1.1, "C1–C3": 1.41, "C3–C4": 1.53, "C4–H5": 1.11, "C4–C6": 1.53, "C6–H8": 1.1, "C4–O9": 1.45}, "bader_charge_e": -0.88, "bader_charges_e": {"C1": -0.2, "H2": 0.07, "C3": -0.22, "C4": 0.49, "H5": 0.04, "C6": -0.2, "H7": -0.0, "H8": 0.05, "O9": -0.89}, "work_function_eV": {"clean": 5.37, "with_it": 4.87}, "d_band_centre_of_the_bonded_atoms_when_clean_eV": -1.7, "largest_move_of_a_slab_atom_Å": 0.19, "wavenumbers_cm-1": "779i 204 232 311 320 349 369 424 491 498 529 550 630 707 825 850 901 961 1018 1128 1158 1221 1277 1856 2895 2969 2977", "structure_Å": "C1 0.00 0.00 1.54; H2 -0.02 -0.52 2.52; C3 0.03 1.40 1.43; C4 0.10 2.72 2.20; H5 0.20 2.69 3.30; C6 -1.21 3.32 1.68; H7 -1.03 4.95 1.74; H8 -2.03 3.25 2.41; O9 1.29 3.33 1.64; Rh(s) -1.32 -0.69 0.09; Rh(s) 1.33 -0.73 0.09; Rh(s) -1.42 1.99 0.09; Rh(s) 1.46 1.94 0.08; Rh(s) -1.36 4.73 0.18; Rh(s) 1.38 4.75 0.09"}}, "run_times": ["a search for a fragment's poses with the learned potential PET-MAD (89 atoms): 575 s on 16 vCPUs (AMD EPYC).", "a search for a step's saddles with the learned potential PET-MAD (89 atoms): 757 s on 16 vCPUs (AMD EPYC).", "rev-vdW-DF2 search for a saddle and its ends in our DFT code, with the learned potential PET-MAD choosing the steps (89 atoms): 1,100 s on 16 vCPUs (Intel Xeon).", "rev-vdW-DF2 relaxation of a slab in our DFT code (80 atoms): 67 s on 16 vCPUs (Intel Xeon).", "rev-vdW-DF2 single point on a slab in our DFT code, with a search for lower electronic states, 3 runs (80 to 89 atoms): 36 to 509 s each on 16 vCPUs (AMD EPYC).", "r²SCAN+rVV10 single point on a slab in our DFT code, with a search for lower electronic states, 2 runs (80 to 89 atoms): 157 to 205 s each on 16 vCPUs (AMD EPYC).", "optB88-vdW single point on a slab in our DFT code, with a search for lower electronic states, 2 runs (80 to 89 atoms): 74 to 129 s each on 16 vCPUs (AMD EPYC, Intel Xeon).", "RPBE single point on a slab in our DFT code, with a search for lower electronic states, 2 runs (80 to 89 atoms): 59 to 153 s each on 16 vCPUs (AMD EPYC, Intel Xeon).", "searches for saddles and their ends with a learned potential, and not DFT (89 atoms): 21 s on one shared H100.", "rev-vdW-DF2 force constants of an adsorbate by finite differences in our DFT code, 2 runs (89 atoms): 511 to 635 s each on 16 vCPUs (AMD EPYC)."]}